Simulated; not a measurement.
{"formula": "Y6SbAs2Se3", "space_group": "C2/m", "property": "optical response and colour of a metal", "method": {"name": "r²SCAN+rVV10", "program": "dft", "known_error": "In our tests on 21 metals, its reflectance near 633 nm missed the measured one by 4 percentage points in the median, but by 19 to 28 in copper, TiN and AuAl₂, and in an earlier test by 38 in VN."}, "notes": ["The spectrum is that of independent particles, without local fields or spin–orbit coupling. The free electrons' damping isn't calculated, but taken as 0.1 eV. The transitions between bands are smeared by 0.1 eV, and their lifetimes, which would smooth peaks and dips, are left out.", "A reflectance is a flat surface's at normal incidence, and the colour is that of its mirror reflection in daylight. They and ε are means over polarisations. The film is free-standing and has that mean ε, and the sunlight is AM1.5G. The sphere is far smaller than the wavelength, and a value for a range is a mean over photon energy. The dip is the lowest clear local minimum from 390 to 750 nm, and its place is only rough.", "The lowest plasmon is taken as the first energy at which ε₁ rises through zero with an ε₂ under 2, or under 5 if that zero is sharp. The strongest peak of energy loss can lie far higher."], "values": {"unscreened_plasma_energy_of_free_electrons_eV": 4.05, "least_unscreened_plasma_energy_over_polarisations_eV": 3.54, "polarisation_of_plasmon_and_onset": "in the direction in which the crystal conducts best", "lowest_plasmon_eV": 1.6, "interband_onset_eV": null, "width_of_clear_window_above_plasmon_eV": 0.03, "reflectance_percent": {"450 nm": 29, "550 nm": 21, "633 nm": 16, "650 nm": 15}, "permittivity_at_633_nm": {"ε1": 4.2, "ε2": 2.6}, "dip_in_reflectance": {"wavelength_nm": 720, "reflectance_percent": 8}, "interband_ε2": {"0.5 eV": 26, "0.75 eV": 7.0, "1 eV": 2.8, "1.25 eV": 1.6, "1.5 eV": 1.1, "2 eV": 2.6, "3 eV": 7.2, "5 eV": 8.1}, "colour_CIELAB": {"L*": 53, "a*": -1, "b*": -13, "C*": 13}, "sunlight_absorbed_by_an_opaque_piece_percent": 55, "daylight_through_a_10_nm_film_percent": 68, "width_of_hyperbolic_range_eV": 0.0, "absorption_of_a_small_sphere_in_water_um2_per_um3": {"400 to 700 nm": 10, "700 to 1350 nm": 24}, "mean_interband_ε2_from_800_to_2500_nm": 5.4}, "structure": {"cell": {"a": 18.007, "b": 4.127, "c": 8.275, "beta": 103.07}, "sites": [["Y", "4i", 0.1708, 0, 0.0974], ["Y", "4i", 0.1707, 0, 0.5772], ["Y", "4i", 0.4954, 0, 0.739], ["Sb", "2a", 0, 0, 0], ["As", "4i", 0.3327, 0, 0.6649], ["Se", "2c", 0, 0, 0.5], ["Se", "4i", 0.3354, 0, 0.1669]], "relaxed_in": "r²SCAN+rVV10", "starting_structure": "a calculated one from the Alexandria database"}, "ground_state": {"method": "r²SCAN+rVV10", "program": "dft", "energy_above_hull_meV_per_atom": 16, "magnetic_order": "none"}, "notes_on_the_results": {"notes": ["The free electrons' plasma energy is 4.05 eV (4.4 at 3° from a, 4.2 along b and 3.5 nearly perpendicular to the ab plane). The plasmon is given for light polarised in the direction in which the crystal conducts best. With the transitions between bands, the lowest plasmon lies at 1.60 eV, where that polarisation's ε₁ rises through zero and ε₂, with the free electrons' part, is 1.4.", "Up to 8 eV, the mean ε₂ of the transitions between bands has a local peak of 8.4 at 5.6 eV. For light polarised in the direction in which the crystal conducts best, the ε₂ of the transitions between bands is already over 1 at 0.3 eV, the lowest energy that is looked at, so no onset is given. It stays under 1 from the plasmon up to 1.63 eV, which is a clear window of 0.03 eV, less than the transitions are smeared by.", "Between 0.5 and 5 eV, a small sphere of it in water absorbs with its most prominent peak at 1.42 eV, where its cross-section for each volume is 89 μm² per μm³ and ε is −3.4 + 1.4i. The sphere's plasmon needs ε₁ near −3.5 and a small ε₂.", "From 6.25 eV to 7.03 eV, ε₁ is negative for one polarisation and positive for another. But to count as hyperbolic it has to be larger in size than ε₂ in both, and no such range is 0.05 eV wide. Within that stretch it comes nearest at 6.81 eV, where ε is −1.0 + 7.2i along b and 1.0 + 7.3i at 38° from c."]}, "run_times": {"this_property": ["r²SCAN+rVV10 single point with independent-particle optics (12 atoms, 240 k-points, 120-point k-mesh for the optics, 194 bands, k·p interpolation between the k-points): 76 s on 16 vCPUs (AMD EPYC)."]}}